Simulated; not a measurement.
{"formula": "TbPtSb", "space_group": "F-43m", "property": "point defect", "of": {"defect": "Sb vacancy"}, "method": {"name": "HSE06 supercell at one k-point, with the atoms held where r²SCAN left them after a search in PBEsol, and corrected for its size", "program": "VASP 6.6.1, with our DFT code for the band gap and the permittivities, our DFT code for the step to the valence-band top, and pydefect 0.10.1 for the correction", "known_error": "This sort of defect wasn't checked systematically, but donors' levels deeper than 0.1 eV were 0.3 eV from measured ones on average, and anion vacancies' 0.5 eV. Any check of this hybrid's levels against measurement, here or in the notes, used r²SCAN's step from the supercell's highest filled level to the valence-band top. None was repeated with the hybrid's own step, which is used here. That step is calculated in our DFT code, and is taken to be the same in VASP."}, "notes": ["Each charge's spin was chosen at a k-point that splits degenerate levels, and in PBEsol unless another came close there, so a higher one may be the true one.", "The remaining notes are on the crystal's structure and ground state.", "Tb is calculated as trivalent, with its 4f electrons held in the core, so their moment and levels are left out. Its PAW file is pslibrary's, regenerated with an added f projector that was set by agreement with VASP.", "The ground state's band edges weren't searched for again with spin–orbit coupling, so its gap with that may be too wide. The ground state's two gaps alone don't show whether spin–orbit coupling has inverted the bands.", "With spin–orbit coupling a gap in r²SCAN is usually too narrow, unless the bands are inverted, so it needn't be nearer the real one than the gap without.", "The ground state's values with spin–orbit coupling are our DFT code's without it, plus the changes that VASP finds in r²SCAN, since our DFT code can't add it with our PAW files that hold 4f electrons in the core."], "caution": "Some of these results are doubtful; see the notes after them.", "structure": {"cell": {"a": 6.59}, "sites": [["Tb", "4a", 0, 0, 0], ["Pt", "4c", 0.25, 0.25, 0.25], ["Sb", "4b", 0.5, 0.5, 0.5]], "relaxed_in": "r²SCAN", "starting_structure": "a calculated one from the Materials Project"}, "values": {"host_band_gap_eV": 0.81, "stable_charges": null, "transition_levels": [{"charges": "+1/0", "above_valence_band_eV": 0.23, "below_conduction_band_eV": 0.58}, {"charges": "0/-1", "above_valence_band_eV": 0.47, "below_conduction_band_eV": 0.35}, {"charges": "-1/-2", "above_valence_band_eV": null, "below_conduction_band_eV": null}]}, "ground_state": {"method": "r²SCAN", "program": "our DFT code", "energy_above_hull_meV_per_atom": 0, "magnetic_order_without_4f_moments": "none"}, "notes_on_the_results": {"notes": ["Charges from +3 to −3 were calculated, in a supercell of 48 atoms whose images lie 11.4 Å apart. There, at one mean-value k-point, away from Γ, VASP relaxed 19 defect structures with PBEsol, and then, with r²SCAN, the best at each charge that the defect held. A relaxation stops, often at its first step in the second functional, once it is predicted to gain under 4 meV more in the first or 8 meV in the second, and that gain is counted. One that runs out of steps may have up to 50 meV left. The size correction (after Kumagai and Oba) uses a static permittivity of 19.3. Across a direct gap of only 0.47 eV that permittivity may be too large, and so the correction too small.", "VASP then ran HSE06 on five of the defect's structures and on the perfect cell, with the atoms held. Those are the states that were stable in r²SCAN or might become so, and the hybrid hasn't tested any other charge. The valence-band top is the perfect cell's highest level, moved by HSE06's own step from its k-point to the true top, and the gap of 0.8 eV is HSE06's by our DFT code. These values leave out spin–orbit coupling, which narrows the ground state's gap by 0.24 eV. The 4f electrons of Tb are held in the core, so any band edge, level or trapping that they would bring is left out. The step from the perfect cell's highest filled level to the valence-band top is 0.62 eV, by two HSE06 runs in our DFT code on r²SCAN's structures: the perfect supercell at its one k-point, and the crystal's own cell on a k-mesh. Having only one k-point shifts that level, usually downwards through the exact exchange, and counting the step from it cancels that error.", "A carrier is widely spread in the hybrid. In so small a cell its exchange with itself and the size correction then make its level too deep, so that isn't settled.", "The level (+1/0) lies 0.23 eV above the valence-band top and 0.58 eV below the conduction-band bottom. (0/−1) lies 0.47 eV above the valence-band top and 0.35 eV below the conduction-band bottom.", "Counting from the valence-band top, the study from r²SCAN's energies, in the same gap, has (+1/0) at 0.18 eV.", "At a charge of +1, its 4 nearest Pt (at first 2.85 Å away) move about 0.2 Å outwards, and its 6 nearest Tb (at first 3.29 Å away) move about 0.05 Å inwards. At a charge of 0, with one unpaired electron, its 4 nearest Pt (at first 2.85 Å away) move about 0.2 Å outwards, and its 6 nearest Tb (at first 3.29 Å away) move about 0.1 Å inwards. At a charge of −1, with two unpaired electrons and 61% of the atoms' spin on five Tb and two Pt, its 4 nearest Pt (at first 2.85 Å away) move about 0.15 Å outwards, and its 6 nearest Tb (at first 3.29 Å away) move about 0.1 Å inwards. At a charge of −2, with three unpaired electrons, its 4 nearest Pt (at first 2.85 Å away) move about 0.15 Å outwards, and its 6 nearest Tb (at first 3.29 Å away) move about 0.1 Å inwards.", "At a charge of −2 a carrier has a wide orbital, which in so small a cell gains up to 0.11 eV too much by exchange with itself, so it may be bound that much less.", "The charge 0 is stable by only 0.12 eV, which is within this method's error, so it may not be stable at all.", "Separate calculations, on this crystal or similar ones, suggest that, at a charge of −3, the vacancy may have a lower structure than this search found, in which an atom of another element has left its own site for the empty one. So the values that this is estimated to change most aren't given, and others may be off by some tenths of an eV. The other values and notes are for the structures that were found, which may persist behind a barrier that wasn't calculated.", "The remaining notes are on the crystal's structure and ground state.", "Without spin–orbit coupling, a narrow gap in r²SCAN of a compound of Sb, Te, Hg or Tl can be too wide as well as too narrow."]}, "run_times": {"this_property": ["Our DFT code, r²SCAN single point (3 atoms, 5×5×5 k-mesh): 4 s on 4 vCPUs (Intel Xeon).", "Our DFT code, HSE06 single point (3 atoms, 6×6×6 k-mesh): 20 s on 16 vCPUs (Intel Xeon).", "Our DFT code, r²SCAN single point with band energies (3 atoms, 7×7×7 k-mesh, bands at 4 k-points): 6 s on 4 vCPUs (Intel Xeon).", "Our DFT code, r²SCAN DFPT Γ-point phonons, permittivity and Born charges with their ground state (3 atoms, 8×8×8 k-mesh, 10×10×10 non-uniform k-mesh for the field's response in a reduced basis): 2.0 min on 4 vCPUs (AMD EPYC).", "pydefect, finite-size charge corrections, 29 runs: 1 to 3 s each on 4 vCPUs, summing to 62 s.", "Our DFT code, HSE06 single point of the perfect supercell for the step to the valence-band top (48 atoms, 1 k-point): 36 s on 16 vCPUs (Intel Xeon).", "Our DFT code, HSE06 single point with band edges for the step to the valence-band top (3 atoms, 392 k-points): 23 s on 16 vCPUs (Intel Xeon).", "Its runs, timed or not, include those on the perfect crystal, and the semilocal search for the defect's structures."]}}